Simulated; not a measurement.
{"formula": "K2PtBr4", "space_group": "P4/mmm", "property": "spin–orbit splittings at the band edges", "method": {"name": "r²SCAN with spin–orbit coupling", "program": "dft", "known_error": "In our tests on 11 semiconductors with no atom heavier than tellurium, r²SCAN's split-off energies were typically 5% under the measured ones (in Carrier and Wei, arXiv:cond-mat/0403409), while its gaps are usually too narrow, and its spin splittings have had only one test against measurement (Sakano et al., arXiv:1205.3005)."}, "notes": ["The bands, and so the gap, were made self-consistent with spin–orbit coupling, with no atom moved.", "The crystal has an inversion, which with time reversal keeps every level twofold, so no band's spins are split.", "The remaining notes are on the crystal's structure and ground state.", "In our tests on compounds of Rh, Ir, Pd, Pt or Au with oxygen or a halogen, the gap in r²SCAN+rVV10 was typically 30 to 50% narrower than HSE06's, which may itself be too wide.", "With spin–orbit coupling a gap in r²SCAN+rVV10 is usually too narrow, so it needn't be nearer the real one than the gap without."], "values": {"r²SCAN_gap_without_the_coupling_eV": 1.68, "r²SCAN_gap_with_the_coupling_eV": 1.44, "valence_top_at": "M", "conduction_bottom_at": "M", "valence_spin_splitting_meV": 0, "valence_spin_splitting_coefficient_α_eV_Å": 0, "conduction_spin_splitting_meV": 0, "conduction_spin_splitting_coefficient_α_eV_Å": 0}, "structure": {"cell": {"a": 7.329, "c": 4.235}, "sites": [["K", "2e", 0, 0.5, 0.5], ["Pt", "1a", 0, 0, 0], ["Br", "4j", 0.2364, 0.2364, 0]], "relaxed_in": "r²SCAN+rVV10", "starting_structure": "a calculated one from the Materials Project"}, "ground_state": {"method": "r²SCAN+rVV10", "program": "dft", "energy_above_hull_meV_per_atom": 36, "magnetic_order": "none"}, "notes_on_the_results": {"notes": ["Without the coupling, the valence edge at X has three levels within 682 meV. With it, the second pair of levels there lies 282 meV lower than the first, and the third 1.01 eV lower. The closest fit to one threefold level has a split-off energy of 655 meV. That doesn't count as a value, since levels so far apart may be unrelated, and fit by chance.", "Without the coupling, the conduction edge isn't a threefold level that lies clear of the other bands, so it gets no split-off energy."]}, "run_times": {"this_property": ["r²SCAN single point, 2 runs (7 atoms): 7 s (48 k-points) and 10 s (160 k-points) on 4 vCPUs (AMD EPYC).", "r²SCAN single point with band energies, 2 runs (7 atoms, 48 k-points): 9 s (bands at 14 k-points) and 11 s (bands at 46 k-points) on 4 vCPUs (AMD EPYC).", "r²SCAN+SOC single point with band energies (7 atoms, 48 k-points, with a search for the band edges over many further k-points): 8 s on 16 vCPUs (AMD EPYC).", "Together these used 4.6 vCPU-minutes."]}}